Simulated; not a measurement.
{"formula": "CaNi2Si", "space_group": "Cmcm", "property": "optical response and colour of a metal", "method": {"name": "r²SCAN", "program": "dft", "known_error": "In our tests on 21 metals, its reflectance near 633 nm missed the measured one by 4 percentage points in the median, but by 19 to 28 in copper, TiN and AuAl₂, and in an earlier test by 38 in VN."}, "notes": ["The spectrum is that of independent particles, without local fields or spin–orbit coupling. The free electrons' damping isn't calculated, but taken as 0.1 eV. The transitions between bands are smeared by 0.1 eV, and their lifetimes, which would smooth peaks and dips, are left out.", "A reflectance is a flat surface's at normal incidence, and the colour is that of its mirror reflection in daylight. They and ε are means over polarisations. The film is free-standing and has that mean ε, and the sunlight is AM1.5G. The sphere is far smaller than the wavelength, and a value for a range is a mean over photon energy.", "The lowest plasmon is taken as the first energy at which ε₁ rises through zero with an ε₂ under 2, or under 5 if that zero is sharp. The strongest peak of energy loss can lie far higher."], "values": {"unscreened_plasma_energy_of_free_electrons_eV": 4.5, "least_unscreened_plasma_energy_over_polarisations_eV": 1.57, "polarisation_of_plasmon_and_onset": "along c", "lowest_plasmon_eV": 5.02, "interband_onset_eV": null, "reflectance_percent": {"450 nm": 49, "550 nm": 54, "633 nm": 55, "650 nm": 55}, "permittivity_at_633_nm": {"ε1": -2.2, "ε2": 16}, "interband_ε2": {"0.5 eV": 20, "0.75 eV": 16, "1 eV": 21, "1.25 eV": 21, "1.5 eV": 17, "2 eV": 16, "3 eV": 7.1, "5 eV": 3.7}, "plasmonic_quality_−ε1/ε2_at_633_nm": 0.13, "colour_CIELAB": {"L*": 78, "a*": -2, "b*": 5, "C*": 5}, "sunlight_absorbed_by_an_opaque_piece_percent": 44, "daylight_through_a_10_nm_film_percent": 30, "width_of_hyperbolic_range_eV": 0.12, "absorption_of_a_small_sphere_in_water_um2_per_um3": {"400 to 700 nm": 24, "700 to 1350 nm": 5.9}, "mean_interband_ε2_from_800_to_2500_nm": 19}, "structure": {"cell": {"a": 3.802, "b": 10.669, "c": 6.581}, "sites": [["Ca", "4c", 0, 0.0595, 0.25], ["Ni", "8f", 0, 0.3139, 0.0645], ["Si", "4c", 0, 0.783, 0.25]], "relaxed_in": "r²SCAN", "starting_structure": "a calculated one from the Alexandria database"}, "ground_state": {"method": "r²SCAN", "program": "dft", "energy_above_hull_meV_per_atom": 39, "magnetic_order": "none"}, "notes_on_the_results": {"notes": ["The free electrons' plasma energy is 4.50 eV (5.3 along a, 1.6 along b and 5.5 along c). The plasmon is given for light polarised along c, where the crystal conducts best. With the transitions between bands, the lowest plasmon lies at 5.02 eV, where that polarisation's ε₁ rises through zero and ε₂, with the free electrons' part, is 3.5. With such a loss a zero counts only if its width is under a fifth of its energy, and this one's width is 1.00 eV. By axis, the lowest plasmons are: none under 8 eV (a zero at 1.62 eV is too damped) along a, none under 8 eV (a zero at 0.26 eV is too damped) along b and 5.02 eV along c.", "Up to 8 eV, the mean ε₂ of the transitions between bands has local peaks of 25 at 1.1 eV and 5.1 at 6.2 eV. For light polarised along c, the ε₂ of the transitions between bands is already over 1 at 0.3 eV, the lowest energy that is looked at, so no onset is given. A clear window, in which it stays under 1 just above the plasmon, is looked for only where the plasmon lies under 5 eV.", "At 633 nm, by axis, ε is −1.2 + 19i along a, 0.79 + 19i along b and −6.2 + 11i along c. Depending on the polarisation, it reflects 54% along a, 52% along b and 58% along c, a contrast of 6 points.", "Between 0.5 and 5 eV, a small sphere of it in water absorbs with its most prominent peak at 4.76 eV, where its cross-section for each volume is 84 μm² per μm³ and ε is −1.9 + 3.9i for the polarisation that absorbs most. The sphere's plasmon needs ε₁ near −3.5 and a small ε₂.", "From 0.76 eV to 0.88 eV the crystal is hyperbolic: ε₁ is negative for one polarisation and positive for another, and in both larger in size than ε₂. The loss matters least at 0.84 eV, where ε is −23 + 16i along a, 14 + 13i along b and −18 + 28i along c. Its lower end is set by the positive ε₁, and just beyond it ε is 13 + 13i along b. Its upper end is set by the negative ε₁, and just beyond it ε is −16 + 17i along a.", "The remaining notes are on the crystal's structure and ground state.", "The crystal lies 39 meV per atom above another structure of this formula, a measured one (COD 1534602) in space group P6_3/mmc."]}, "run_times": {"this_property": ["r²SCAN single point with independent-particle optics (8 atoms, 480 k-points, 240-point k-mesh for the optics, 123 bands, k·p interpolation between the k-points): 2.4 min on 4 vCPUs (Intel Xeon)."]}}